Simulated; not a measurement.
{"title": "C₂H₄(g) → C₂H₄*, at the two atoms of one dimer (bare C and bare C) on otherwise H-covered diamond(001)-2×1", "sort": "addition to dangling bonds", "process": "epitaxy on diamond from the vapour, or its doping, pretreatment or contamination", "equation": "C₂H₄(g) → C₂H₄*", "surface": "H-covered diamond(001)-2×1: rows of dimers, eight to a cell. Each dangling bond bears H, except at the reacting site. The site is the two atoms of one dimer (C and C), which are bare. What it costs to uncover a site isn't counted. In the equation, * marks a group on the surface.", "molecules": ["ethylene"], "series": [{"series": "addition to dangling bonds, as the crystal changes (reaction: C₂H₄(g) → C₂H₄*; face: (001)-2×1; cover of the other sites: H; site: the two atoms of one dimer)", "what_changes": "the crystal", "here": "diamond, at the two atoms of one dimer (bare C and bare C)"}, {"series": "addition to dangling bonds, as the reaction changes (crystal: diamond; face: (001)-2×1; cover of the other sites: H; at the two atoms of one dimer (bare C and bare C))", "what_changes": "the reaction", "here": "C₂H₄(g) → C₂H₄*"}, {"series": "addition to dangling bonds, as the face changes (reaction: C₂H₄(g) → C₂H₄*; crystal: diamond; cover of the other sites: H)", "what_changes": "the face", "here": "(001)-2×1, at the two atoms of one dimer (bare C and bare C)"}], "method": {"slab": "The slab has 7 atomic layers, and was built at the bulk's r²SCAN+rVV10 lattice constants. Its lowest two layers are held, as is the underside's ending of H on dimers. The top's reconstruction and cover were chosen, and weren't tested against others. For this record DFT relaxed all but the 48 held atoms of the slab's 142 (C₁₁₂H₃₀), in a periodic cell of 10.06 by 10.06 Å at 90° (1.01 nm²) that is 22.5 Å high.", "dft": "Plane-wave PAW DFT in our DFT code, with a cutoff of 510 eV (around which the plane waves fade out), a 2×2 mesh of k-points shifted from Γ by 0.5 and 0.5 of a step, Gaussian smearing of 0.02 eV and a dipole correction. Each gas is one molecule in a box, at the same cutoff. Structures were converged on r²SCAN+rVV10's own forces, to 0.03 eV/Å unless a doubt says otherwise, by our optimiser, in which a learned potential only chooses the next point. Each energy is then a single point with a search for lower electronic states, magnetic ones included. The values in HSE06-D3(BJ), rev-vdW-DF2, RPBE and ωB97M-V are such single points on r²SCAN+rVV10's structures, and not those methods' own minima or saddles. RPBE has no dispersion term, so can put a state that dispersion binds, as it does a large adsorbed molecule, far too high.", "search": "Paths were searched with the potential PET-MAD (PET-MAD-S 1.6, learned from r²SCAN without spin), with D3(BJ) added. From 1 choice of reacting atoms it relaxed 283 poses with the bonds half made, tried to climb from 2 of them to saddles, and drove the bonds from 30 other starts, and found 30 paths, repeats included. 2 of the lowest paths were then tried in DFT. The record gives one that runs downhill from the gas if there is one, and otherwise the lowest, preferring those without side reactions. Each saddle has a negative curvature in DFT, and was followed down on both sides. A lower path, or another reaction altogether, may exist. Any barrier between the gas and the path's start wasn't searched for in DFT.", "clusters": "A value “on a cluster” is the slab's in ωB97M-V, plus the named method's less ωB97M-V's on C11H16, which is cut from each structure around the reacting atoms, with H on its 12 cut bonds. A gas is its own cluster. Those runs are our DFT code's, all-electron and scalar-relativistic, with the functionals in x2c-TZVPPall with added diffuse functions, and with no counterpoise correction. CCSD(T) is on restricted Hartree–Fock orbitals, with a frozen core and frozen natural orbitals, in x2c-TZVPPall, and MP2 adds the step to x2c-QZVPPall with diffuse functions, without extrapolating. Whatever the cluster leaves out, such as most of a molecule's binding by dispersion, stays the hybrid's. As a test of the cut, the change from r²SCAN+rVV10 to ωB97M-V in the barrier differs by 0.09 eV between cluster and slab, or 6% of that value.", "zero_point_terms": "They are harmonic, from the vibrations of 12 atoms at and around the reacting bonds, with all the others held. Each is for r²SCAN+rVV10's own states, and needn't suit a method whose value is between others.", "warnings": "The optimiser's points go through the program's interface for dynamics, which can warn of a trajectory's energy whenever the search jumps to an unrelated structure. A real change of electronic state at a given structure shows against its single point, and is then listed as a doubt."}, "known_errors": ["This sort of step missed our check against measurements. Against the measured activation energy of acetylene's sticking on Si(001), with zero-point terms added and the lowest of our mechanisms, r²SCAN+rVV10 was 0.50 eV too low (311% of its size). On the same structures the error was 0.48 eV (302%) in HSE06-D3(BJ), 0.41 eV (255%) in rev-vdW-DF2, 0.01 eV (6%) in RPBE. An apparent activation energy of sticking is only a rough measure of the saddle's energy from the gas.", "In 94 random steps of this kind, a second search with two to four times the tries found a path more than 0.1 eV lower, or one with no barrier, in 6, where barriers averaged 1.0 eV. Six slower ones hadn't ended, and neither search can find a mechanism that wasn't among its routes.", "On our structures, mostly of non-metals, VASP's single points repeated 133 of r²SCAN+rVV10's barriers to 0.008 eV on average (1% of their mean size), and 159 reaction energies to 0.012 eV (1%). A finer k-mesh moved such values by under 0.01 eV on average (under 1%), and by 0.17 eV at most.", "Energies are electronic ones, extrapolated to no smearing, with no zero-point, thermal or entropy terms and no spin–orbit coupling. They hold for this slab and coverage, and the slab's size wasn't varied for this case."], "reacting_bonds": {"site_and_mechanism": "one C atom bonds to each site", "bonds_to_form": ["C143–C6", "C144–C7"]}, "outcome": "One saddle was found on the path.", "values": [{"quantity": "barrier", "definition": "The energy of the saddle less that of the path's start.", "eV": {"r²SCAN+rVV10": 1.56, "CCSD(T) on a cluster": 1.89, "HSE06-D3(BJ)": 1.65, "rev-vdW-DF2": 1.57, "RPBE": 2.11, "ωB97M-V": 1.82}, "agreement": "The slab's 4 methods with dispersion span 0.26 eV, or 17% of r²SCAN+rVV10's value.", "zero_point_term_to_add_eV": {"r²SCAN+rVV10": -0.02}}, {"quantity": "saddle's energy from the gas", "definition": "The energy of the saddle less that of the reactants apart. It's negative where the saddle lies below the gas's level.", "eV": {"r²SCAN+rVV10": 1.34, "CCSD(T) on a cluster": 1.65, "HSE06-D3(BJ)": 1.42, "rev-vdW-DF2": 1.38, "RPBE": 2.21, "ωB97M-V": 1.57}, "agreement": "The slab's 4 methods with dispersion agree on the sign, and span 0.23 eV, or 17% of r²SCAN+rVV10's value. RPBE, without dispersion, has the same sign as r²SCAN+rVV10.", "zero_point_term_to_add_eV": {"r²SCAN+rVV10": 0.02}}, {"quantity": "reverse barrier", "definition": "The energy of the saddle less that of the path's end.", "eV": {"r²SCAN+rVV10": 4.52, "CCSD(T) on a cluster": 4.76, "HSE06-D3(BJ)": 4.82, "rev-vdW-DF2": 4.38, "RPBE": 4.36, "ωB97M-V": 4.9}, "agreement": "The slab's 4 methods with dispersion span 0.52 eV, or 12% of r²SCAN+rVV10's value.", "zero_point_term_to_add_eV": {"r²SCAN+rVV10": -0.17}}, {"quantity": "largest rise", "definition": "Each method's own largest rise from one state to a later one, between the reactants and the products, among the states that it calculated. In r²SCAN+rVV10 it's from the path's start to the saddle.", "eV": {"r²SCAN+rVV10": 1.56, "CCSD(T) on a cluster": 1.89, "HSE06-D3(BJ)": 1.65, "rev-vdW-DF2": 1.57, "RPBE": 2.21, "ωB97M-V": 1.82}, "agreement": "The slab's 4 methods with dispersion span 0.26 eV, or 17% of r²SCAN+rVV10's value.", "zero_point_term_to_add_eV": {"r²SCAN+rVV10": -0.02}}, {"quantity": "adsorption energy", "definition": "The energy of the path's start less that of the reactants apart. It's negative where the gas binds, before it reacts. Only places near the reacting sites were searched.", "eV": {"r²SCAN+rVV10": -0.21, "CCSD(T) on a cluster": -0.24, "HSE06-D3(BJ)": -0.23, "rev-vdW-DF2": -0.19, "RPBE": 0.1, "ωB97M-V": -0.25}, "agreement": "The slab's 4 methods with dispersion agree on the sign, and span 0.06 eV, or 29% of r²SCAN+rVV10's value. RPBE, without dispersion, has the opposite sign to r²SCAN+rVV10.", "zero_point_term_to_add_eV": {"r²SCAN+rVV10": 0.03}}, {"quantity": "reaction energy", "definition": "The energy of the path's end less that of the reactants apart. It's negative where the step releases energy. The product is the minimum in which this path ends, and may not be the lowest.", "eV": {"r²SCAN+rVV10": -3.18, "CCSD(T) on a cluster": -3.11, "HSE06-D3(BJ)": -3.39, "rev-vdW-DF2": -3.0, "RPBE": -2.15, "ωB97M-V": -3.33}, "agreement": "The slab's 4 methods with dispersion agree on the sign, and span 0.39 eV, or 12% of r²SCAN+rVV10's value. RPBE, without dispersion, has the same sign as r²SCAN+rVV10.", "zero_point_term_to_add_eV": {"r²SCAN+rVV10": 0.19}}], "rate_constants": {"about": "log₁₀ of rates in s⁻¹ over one saddle at one site, by harmonic transition-state theory. Each takes its method's energies, and r²SCAN+rVV10's quantum vibrations of the atoms that the zero-point terms cover, with those under 50 cm⁻¹ raised to that. The spread is that of the methods with dispersion. It isn't the whole error, since tunnelling, other paths, anharmonic motion and the other atoms' entropy are left out. None is given where a barrier is too low for the theory, or from a molecule that the method binds by under 3kT. They haven't been checked against measurements, and aren't rates of growth or etching.", "tables": [{"of": "From the gas over the saddle. It's for a free site and an ideal gas at 1 Torr, and holds while adsorbed molecules mostly desorb again. None is given where they would mostly fill the site.", "rates": [{"celsius": 700, "log10_per_second": {"r²SCAN+rVV10": -5.4, "CCSD(T) on a cluster": -7.0, "HSE06-D3(BJ)": -5.8, "rev-vdW-DF2": -5.6, "RPBE": -9.9, "ωB97M-V": -6.6}, "spread_in_decades": 1.6}, {"celsius": 900, "log10_per_second": {"r²SCAN+rVV10": -4.1, "CCSD(T) on a cluster": -5.4, "HSE06-D3(BJ)": -4.4, "rev-vdW-DF2": -4.3, "RPBE": -7.8, "ωB97M-V": -5.1}, "spread_in_decades": 1.3}, {"celsius": 1100, "log10_per_second": {"r²SCAN+rVV10": -3.1, "CCSD(T) on a cluster": -4.2, "HSE06-D3(BJ)": -3.4, "rev-vdW-DF2": -3.3, "RPBE": -6.3, "ωB97M-V": -4.0}, "spread_in_decades": 1.1}]}, {"of": "Backwards from the path's end over the saddle.", "rates": [{"celsius": 700, "log10_per_second": {"r²SCAN+rVV10": -8.3, "CCSD(T) on a cluster": -9.5, "HSE06-D3(BJ)": -9.8, "rev-vdW-DF2": -7.5, "RPBE": -7.4, "ωB97M-V": -10.3}, "spread_in_decades": 2.8}, {"celsius": 900, "log10_per_second": {"r²SCAN+rVV10": -4.3, "CCSD(T) on a cluster": -5.3, "HSE06-D3(BJ)": -5.6, "rev-vdW-DF2": -3.7, "RPBE": -3.6, "ωB97M-V": -5.9}, "spread_in_decades": 2.2}, {"celsius": 1100, "log10_per_second": {"r²SCAN+rVV10": -1.5, "CCSD(T) on a cluster": -2.4, "HSE06-D3(BJ)": -2.6, "rev-vdW-DF2": -1.0, "RPBE": -0.9, "ωB97M-V": -2.9}, "spread_in_decades": 1.9}]}]}, "notes": ["Where two minima follow each other on the path, the saddle between them wasn't located. They can differ in conformation or in bonding."], "states": {"about": "All of these are r²SCAN+rVV10's, unless a key names another method. An atom's number is its place in the cell, and a bonded neighbour is any atom within about 1.3 times the sum of the covalent radii, which at a saddle can be a mere contact. Energies count from the surface before the step, with any arriving gas far away. An imaginary wavenumber is from DFT's curvature along a direction that the optimiser's model gave, so its size is a lower limit. Stiff vibrations are the harmonic ones above 1300 cm⁻¹, of the atoms around the reacting bonds alone. A slab's gap and edges are those of the whole thin slab at its k-points, surface states and underside included, so they aren't the material's own. Those points omit Γ, so they can overstate even the slab's gap, and serve only to compare states. Where a molecule has no bound empty level, its LUMO is a state of its box. The dipole is the whole cell's, and is positive where its positive end is on top.", "in_order": [{"state": "the surface before the step", "is": "a minimum", "stiff_vibrations_per_cm": [1385], "bonded_neighbours_Å": {"C6": "C7 1.39, C26 1.52, C22 1.52", "C7": "C6 1.39, C27 1.52, C23 1.52"}, "bader_charges_e": {"C6": -0.1, "C7": -0.1}, "gap_eV": {"r²SCAN+rVV10": 2.7, "HSE06-D3(BJ)": 3.6}, "band_edges_from_the_vacuum_eV": {"r²SCAN+rVV10": {"highest_filled": -4.63, "lowest_empty": -1.93}, "HSE06-D3(BJ)": {"highest_filled": -5.03, "lowest_empty": -1.43}}, "dipole_e_Å": -0.06}, {"state": "the arriving gas", "is": "a molecule of C₂H₄", "stiff_vibrations_per_cm": [1384, 1472, 1683, 3119, 3139, 3196, 3226], "bonded_neighbours_Å": {"C143": "H145 1.08, H146 1.08, C144 1.32", "C144": "H148 1.08, H147 1.08, C143 1.32"}, "bader_charges_e": {"C143": -0.03, "C144": -0.03}, "homo_lumo_gap_eV": {"r²SCAN+rVV10": 6.24, "HSE06-D3(BJ)": 7.1}}, {"state": "the path's start", "is": "a minimum", "energy_eV": -0.21, "lengths_Å": {"C143–C6": 3.49, "C144–C7": 3.97}, "stiff_vibrations_per_cm": [1377, 1385, 1457, 1674, 3106, 3115, 3185, 3209], "bonded_neighbours_Å": {"C6": "C7 1.39, C22 1.52, C26 1.52", "C7": "C6 1.39, C27 1.52, C23 1.52", "C143": "H146 1.08, H145 1.09, C144 1.33", "C144": "H148 1.08, H147 1.09, C143 1.33"}, "bader_charges_e": {"C6": -0.1, "C7": -0.1, "C143": -0.05, "C144": -0.04, "sum over the atoms from the gas": -0.01}, "gap_eV": {"r²SCAN+rVV10": 2.67, "HSE06-D3(BJ)": 3.58}, "dipole_e_Å": -0.07}, {"state": "intermediate 1", "is": "a minimum", "energy_eV": -0.18, "lengths_Å": {"C143–C6": 4.08, "C144–C7": 3.89}}, {"state": "the saddle", "is": "a saddle", "energy_eV": 1.34, "lengths_Å": {"C143–C6": 2.22, "C144–C7": 2.33}, "imaginary_wavenumber_per_cm": 821, "stiff_vibrations_per_cm": [1456, 1525, 3166, 3173, 3256, 3278], "bonded_neighbours_Å": {"C6": "C7 1.50, C22 1.52, C26 1.52", "C7": "C6 1.50, C23 1.53, C27 1.53", "C143": "H146 1.08, H145 1.08, C144 1.39", "C144": "H148 1.08, H147 1.08, C143 1.39"}, "bader_charges_e": {"C6": -0.03, "C7": -0.15, "C143": -0.09, "C144": 0.01, "sum over the atoms from the gas": 0.05}, "gap_eV": {"r²SCAN+rVV10": 1.44, "HSE06-D3(BJ)": 2.17}, "dipole_e_Å": 0.01}, {"state": "the path's end", "is": "a minimum", "energy_eV": -3.18, "lengths_Å": {"C143–C6": 1.55, "C144–C7": 1.55}, "stiff_vibrations_per_cm": [1470, 1486, 3058, 3064, 3090, 3109], "bonded_neighbours_Å": {"C6": "C22 1.55, C26 1.55, C143 1.55, C7 1.61", "C7": "C23 1.55, C27 1.55, C144 1.55, C6 1.61", "C143": "H145 1.09, H146 1.09, C6 1.55, C144 1.55", "C144": "H147 1.09, H148 1.09, C143 1.55, C7 1.55"}, "bader_charges_e": {"C6": -0.01, "C7": -0.01, "C143": 0.03, "C144": 0.03, "sum over the atoms from the gas": -0.02}, "gap_eV": {"r²SCAN+rVV10": 4.4, "HSE06-D3(BJ)": 4.76}, "dipole_e_Å": 0.09}]}, "structures": {"about": "Positions in Å of the reacting groups and the atoms that hold them, with the vacuum along +z. The slab is periodic in its plane, so two bonded atoms may be printed a cell apart. The minima and saddles are r²SCAN+rVV10's.", "the path's start": "C6 4.34 3.77 12.05; C7 5.73 3.77 12.06; C22 3.86 2.49 11.40; C23 6.20 2.49 11.40; C26 3.86 5.06 11.40; C27 6.20 5.06 11.40; C143 3.27 3.63 15.37; C144 4.37 2.97 15.69; H145 3.21 4.18 14.43; H146 2.40 3.65 16.02; H147 5.23 2.96 15.03; H148 4.45 2.42 16.62", "the saddle": "C6 4.34 3.77 12.08; C7 5.84 3.77 12.16; C22 3.86 2.49 11.41; C23 6.21 2.50 11.39; C26 3.86 5.05 11.41; C27 6.21 5.05 11.39; C143 3.35 3.77 14.07; C144 4.73 3.77 14.21; H145 2.80 4.70 14.04; H146 2.80 2.85 14.04; H147 5.27 4.68 14.42; H148 5.27 2.86 14.42", "the path's end": "C6 4.22 3.77 12.19; C7 5.84 3.77 12.19; C22 3.85 2.50 11.40; C23 6.21 2.50 11.40; C26 3.85 5.05 11.40; C27 6.21 5.05 11.40; C143 4.25 3.77 13.74; C144 5.81 3.77 13.74; H145 3.80 4.65 14.21; H146 3.80 2.90 14.21; H147 6.26 4.65 14.21; H148 6.26 2.90 14.21"}, "run_times": ["relaxations with the learned potential PET-MAD and D3(BJ) (142 atoms): 45 s on 8 vCPUs (AMD EPYC).", "search for the step's paths with the learned potential PET-MAD and D3(BJ), 2 runs (148 atoms): 4,290 to 5,057 s each on 16 vCPUs (AMD EPYC).", "r²SCAN+rVV10 relaxation in our DFT code, with the learned potential PET-MAD choosing the steps, 6 runs (142 to 148 atoms): 60 to 177 s each on 16 vCPUs (AMD EPYC, Intel Xeon).", "r²SCAN+rVV10 single point in our DFT code, with a search for lower electronic states, 10 runs (142 to 148 atoms): 46 to 365 s each on 16 vCPUs (AMD EPYC, AMD EPYC 9755, Intel Xeon).", "r²SCAN+rVV10 relaxation of a molecule in our DFT code, with the learned potential PET-MAD choosing the steps (6 atoms): 15 s on 8 vCPUs (AMD EPYC).", "r²SCAN+rVV10 single point of a molecule in our DFT code, with a search for lower electronic states (6 atoms): 28 s on 8 vCPUs (AMD EPYC).", "r²SCAN+rVV10 search for saddles and their ends in our DFT code, with the learned potential PET-MAD choosing the steps, 2 runs (148 atoms): 4,361 to 6,954 s each on 16 vCPUs (AMD EPYC).", "search for the lowest product with the learned potential PET-MAD and D3(BJ) (148 atoms): 168 s on 16 vCPUs (Intel Xeon).", "rev-vdW-DF2 single point of a molecule in our DFT code, with a search for lower electronic states (6 atoms): 9 s on 8 vCPUs (AMD EPYC).", "RPBE single point of a molecule in our DFT code, with a search for lower electronic states (6 atoms): 5 s on 8 vCPUs (AMD EPYC).", "HSE06-D3(BJ) single point of a molecule in our DFT code, with a search for lower electronic states (6 atoms): 13 s on 8 vCPUs (AMD EPYC).", "ωB97M-V single point of a molecule in our DFT code, with a search for lower electronic states (6 atoms): 30 s on 8 vCPUs (AMD EPYC).", "rev-vdW-DF2 single point in our DFT code, with a search for lower electronic states, 3 runs (142 to 148 atoms): 69 to 162 s each on 16 vCPUs (AMD EPYC, AMD EPYC 9755, Intel Xeon).", "RPBE single point in our DFT code, with a search for lower electronic states, 3 runs (142 to 148 atoms): 44 to 117 s each on 16 vCPUs (AMD EPYC, Intel Xeon).", "HSE06-D3(BJ) single point in our DFT code, with a search for lower electronic states, 3 runs (142 to 148 atoms): 17 to 20 s each on one H100.", "ωB97M-V single point in our DFT code, with a search for lower electronic states, 3 runs (142 to 148 atoms): 31 to 46 s each on one H100.", "r²SCAN+rVV10 force constants by finite differences in our DFT code, 6 runs (142 to 148 atoms): 422 to 1,037 s each on 16 vCPUs (AMD EPYC, Intel Xeon).", "r²SCAN+rVV10 force constants by finite differences in our DFT code (6 atoms): 66 s on 8 vCPUs (AMD EPYC).", "rev-vdW-DF2 single points on 3 structures in our DFT code, with a search for lower electronic states (148 atoms): 548 s on 16 vCPUs (Intel Xeon).", "RPBE single points on 3 structures in our DFT code, with a search for lower electronic states (148 atoms): 250 s on 16 vCPUs (AMD EPYC 9755).", "HSE06-D3(BJ) single points on 3 structures in our DFT code, with a search for lower electronic states (148 atoms): 55 s on one H100.", "ωB97M-V single points on 3 structures in our DFT code, with a search for lower electronic states (148 atoms): 118 s on one H100.", "single points of a molecule or a capped cluster in HSE06-D3(BJ), ωB97M-V, r²SCAN+rVV10, in a triple-zeta basis, in our DFT code, 5 runs (6 to 27 atoms): 3 to 30 s each on 8 vCPUs (AMD EPYC, AMD EPYC 9755).", "CCSD(T) of a molecule or a capped cluster in a triple-zeta basis, with MP2 in a quadruple-zeta one, in our DFT code (21 atoms): 399 s on 16 vCPUs (Intel Xeon).", "CCSD(T) of a molecule or a capped cluster in a triple-zeta basis, with MP2 in a quadruple-zeta one, in our DFT code (6 atoms): 5 s on 8 vCPUs (AMD EPYC).", "CCSD(T) of a molecule or a capped cluster in a triple-zeta basis, with MP2 in a quadruple-zeta one, in our DFT code, 3 runs (27 atoms): 197 to 616 s each on 32 vCPUs (AMD EPYC, Intel Xeon)."]}